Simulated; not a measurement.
{"subject": "Diffusion of one Bi adatom on monolayer 1T-ZrS₂", "series": ["Adatoms on monolayer 1T-ZrS₂, in which the adatom changes", "Bi adatoms on free-standing monolayers, in which the monolayer changes"], "substrate": "The cell has Zr₁₆S₃₂ and one adatom, in 14.71 × 14.71 Å at 60°, and is 18.4 Å high. The sheet is free-standing, with no atom held, and its unstrained r²SCAN+rVV10 lattice constant is 3.678 Å. The clean slab was relaxed in each semilocal method, also from one random shake, which found nothing lower by over 0.02 eV.", "method": {"r²SCAN+rVV10": "Plane-wave PAW in the DFT code, with a cutoff of 450 eV (the middle of a smooth one), 2 × 2 k-points centred on Γ, Gaussian smearing of 0.01 eV extrapolated to zero, and a dipole correction. Spin is collinear, with a free moment. Each site and saddle is converged to 0.03 eV/Å on DFT's own forces, and each saddle's DFT curvature along its path is negative or nearly zero, unless a doubt says otherwise. Forces had an SCF tolerance of 1e-6 eV an atom, which is looser than the default. Each energy had the default, and the program's search for lower electronic states.", "rev-vdW-DF2": "Converged in the same way at its own lattice constant (-0.4%), with a cutoff of 420 eV. r²SCAN+rVV10's points didn't give its barriers, so it had a search of its own, from those paths.", "PBEsol": "Converged in the same way at its own lattice constant (-1.2%), with a cutoff of 420 eV. r²SCAN+rVV10's points didn't give its barriers, so it had a search of its own, from those paths.", "HSE06+D3(BJ)": "Single points on r²SCAN+rVV10's structures, at 420 eV, with the search for lower electronic states. D3 has its published weights, under which its coefficients can jump along a path, so the barriers are HSE06's without it. Only each route's highest saddle was repeated.", "search": "The learned potential PET-MAD-S v1.6.0 and then PET-OMat-S v1.0.0, corrected to this case's 72 r²SCAN+rVV10 points, proposed the structures. From 8 unlike places it found 3 sites and traced 4 paths between sites. Exchange with the surface's atoms isn't covered. Every energy here is DFT's, but which sites a saddle joins, and the stability of each point in other directions, rest on that corrected potential.", "left_out": "The energies have no zero-point or thermal part, and no spin–orbit coupling. The cell is neutral, and the surface has no defects but those named."}, "known_errors": ["Against 87 measured barriers on flat faces, mostly of metals, r²SCAN+rVV10's median error is 26% (0.08 eV), more often too high than too low, which misses our mark of 20%. Between cases that share an adatom or a substrate and differ by over 0.1 eV, it has the right order in 169 of 186 pairs, with a mean error of 47% of the mean difference. The measurements have errors too, and those of different laboratories sometimes differ severalfold. Only 9 of them aren't on metals (Ge(001), Si(001), TiO2(110), graphene), and there the median error is 31% (0.09 eV), or 26% in PBEsol.", "Against 26 measured adsorption energies of metal atoms, nearly all on metals, r²SCAN+rVV10's median error is 26% (0.53 eV; always guessing the measured median gives 15%), and it binds too strongly in 21. That misses our mark of 10%.", "A harder search from other starts, begun on another potential, was made for 10 random cases of this sort. It changed 1 of 8 barriers by over 0.03 eV (+0.03 eV), and 1 more had a value in only one of the searches. Rearranged structures are only met by chance, and it met one over 0.1 eV below the usual search's lowest in none of those cases. In one its lowest site was 0.4 eV (15%) higher.", "In 5 random cases on sheets, a wider cell changed barriers by a mean of 0.01 eV (2% of their mean size) and at most 0.02 eV, and adsorption energies by a mean of 0.03 eV (1% of their mean size) and at most 0.08 eV. In 1 case the larger cell gave no barrier."], "meanings": "An adsorption energy is from the clean slab and the free atom, and is negative where the atom binds. A barrier for hopping is the highest saddle on the lowest route that was found from the adatom's lowest site to a copy of it, less that site's energy. A structure counts as rearranged, and not as a site, if an atom of the slab has left its place, or if the adatom lies over 2 Å below where it would touch the slab from above (by covalent radii).", "doubts": ["Some of these results are doubtful; see the notes after them."], "energies_eV": {"barrier for hopping, in the easiest direction": {"r²SCAN+rVV10": 0.159, "rev-vdW-DF2": 0.243, "PBEsol": 0.413, "HSE06": 0.267}, "adsorption energy": {"r²SCAN+rVV10": -0.631, "rev-vdW-DF2": -1.068, "PBEsol": -1.288, "HSE06+D3(BJ)": -0.961}}, "agreement_between_methods": ["The barrier for hopping spans 0.254 eV among these 4 methods, or 94% of their mean size.", "The adsorption energy spans 0.657 eV among these 4 methods, or 67% of their mean size.", "They agree on the sign of each energy that more than one of them gives."], "rates_per_second": {"about": "At 25, 100, 250 and 400 °C, for crossing one copy of that saddle from the site that its barrier counts from, by transition-state theory with no tunnelling or recrossing. The prefactors haven't been checked against measurements, and an error of 0.1 eV in a barrier changes a rate 49-fold at 25 °C and 5.6-fold at 400 °C.", "hopping, in the easiest direction": {"prefactor": "6.2e12, 7.8e12, 1.1e13, 1.4e13 (assumed to be kT/h, so these rates may be tenfold off or more)", "note": "The barrier is under 3 kT from 400 °C in r²SCAN+rVV10. The motion is then no longer by separate hops, and the rate is only a scale.", "r²SCAN+rVV10": "1.3e10, 5.5e10, 3.2e11, 9.0e11", "rev-vdW-DF2": "4.8e8, 4.1e9, 5.0e10, 2.1e11", "PBEsol": "6.5e5, 2.1e7, 1.1e9, 1.1e10", "HSE06": "1.9e8, 1.9e9, 2.9e10, 1.4e11", "fastest_over_slowest": "2.0e4, 2.7e3, 2.8e2, 80"}}, "routes_in_r²SCAN+rVV10": {"barrier for hopping, in the easiest direction": "Routes of this height span the whole plane. On the corrected potential one of them has 4 moves, of 1.0, 0.8, 1.0 and 1.3 Å, and advances by (-1.8, -3.2) Å."}, "sites_and_saddles_in_r²SCAN+rVV10": {"lowest site": {"place": "0.3 Å from a bond's middle", "nearest_neighbours_A": "1 S at 2.53, 1 Zr at 3.11", "height_over_the_clean_slab's_outermost_atom_A": 2.0, "most_displaced_atom_of_the_slab": "Zr, by 0.42 Å", "adatom's_Bader_charge_e": 0.44, "adatom's_Hirshfeld_moment_muB": 0.85, "cell's_moment_muB": 1.0, "highest_filled_and_lowest_empty_level_at_the_sampled_k_points_from_the_vacuum_eV": {"r²SCAN+rVV10": [-5.39, -4.84], "HSE06+D3(BJ)": [-5.54, -4.66]}, "atoms_around_the_adatom_A": "Bi 0.00 0.00 0.00; S 0.00 -1.65 -1.91; Zr 0.00 0.74 -3.02; S -2.01 1.89 -1.90; S 2.01 1.89 -1.90; S -3.67 -1.40 -2.00; S 3.67 -1.40 -2.00"}, "saddle of the hop": {"energy_over_the_lowest_site_eV": 0.159, "place": "a bond's middle", "nearest_neighbours_A": "1 S at 2.53, 2 S at 3.47, 1 Zr at 3.62", "height_over_the_clean_slab's_outermost_atom_A": 2.17, "most_displaced_atom_of_the_slab": "Zr, by 0.14 Å", "adatom's_Bader_charge_e": 0.57, "adatom's_Hirshfeld_moment_muB": 1.43, "cell's_moment_muB": 1.5, "highest_filled_and_lowest_empty_level_at_the_sampled_k_points_from_the_vacuum_eV": {"HSE06+D3(BJ)": [-4.74, -4.61]}, "adatom's_rough_share_of_the_motion_along_the_path": 0.41, "atoms_around_the_adatom_A": "Bi 0.00 0.00 0.00; S -1.16 0.67 -2.15; S 0.77 -2.63 -2.13; S 2.66 0.65 -2.13; Zr 0.81 -0.46 -3.50; S -2.89 -2.55 -2.17; S 0.77 3.78 -2.17"}, "other site 1": {"energy_over_the_lowest_site_eV": 0.085, "place": "0.3 Å from the site above S", "nearest_neighbours_A": "1 S at 2.53", "height_over_the_clean_slab's_outermost_atom_A": 2.42, "most_displaced_atom_of_the_slab": "Zr, by 0.18 Å", "adatom's_Bader_charge_e": 0.57, "adatom's_Hirshfeld_moment_muB": 1.77, "cell's_moment_muB": 1.5, "atoms_around_the_adatom_A": "Bi 0.00 0.00 0.00; S -0.27 0.19 -2.51; S 1.55 -2.95 -2.44; S 3.36 0.18 -2.44; S -2.10 -2.96 -2.43; S 1.54 3.34 -2.43; Zr 1.65 -0.92 -4.01"}, "other site 2": {"energy_over_the_lowest_site_eV": 0.086, "place": "the site above S", "nearest_neighbours_A": "1 S at 2.53", "height_over_the_clean_slab's_outermost_atom_A": 2.43, "most_displaced_atom_of_the_slab": "Zr, by 0.17 Å", "adatom's_Bader_charge_e": 0.57, "adatom's_Hirshfeld_moment_muB": 1.78, "cell's_moment_muB": 1.5, "atoms_around_the_adatom_A": "Bi 0.00 0.00 0.00; S -0.04 0.00 -2.53; S 3.59 -0.01 -2.45; S 1.77 3.15 -2.45; S 1.78 -3.14 -2.45; S -1.85 3.15 -2.45; S -1.87 -3.15 -2.45; S -3.68 -0.01 -2.45"}}, "in_the_other_searches": {"rev-vdW-DF2": {"lowest site": {"place": "0.7 Å from the site above Zr", "nearest_neighbours_A": "2 S at 2.59, 1 Zr at 3.17", "size_of_the_adatom's_moment_muB": 0.0}, "saddle of the easiest hop": {"place": "0.8 Å from a bond's middle", "nearest_neighbours_A": "1 S at 2.55", "size_of_the_adatom's_moment_muB": 1.66}}, "PBEsol": {"lowest site": {"place": "0.6 Å from the site above Zr", "nearest_neighbours_A": "1 S at 2.55, 1 S at 2.56, 1 Zr at 3.11", "size_of_the_adatom's_moment_muB": 0.0}, "saddle of the easiest hop": {"place": "0.6 Å from the site above a chalcogen of the lower plane", "nearest_neighbours_A": "2 S at 2.60, 1 S at 2.85, 1 Zr at 3.01", "size_of_the_adatom's_moment_muB": 0.0}}}, "clean_surface": {"band_edges_on_a_Γ_centred_3x3_mesh_from_the_vacuum_eV": {"r²SCAN+rVV10": [-6.8, -5.26], "HSE06+D3(BJ)": [-7.11, -5.08]}, "the_same_at_the_k_points_of_the_adatom's_runs,_which_can_miss_the_edges": {"r²SCAN+rVV10": [-6.8, -5.27], "HSE06+D3(BJ)": [-7.11, -5.08]}}, "free_atom": {"moment_muB": {"r²SCAN+rVV10": 3.0, "rev-vdW-DF2": 3.0, "PBEsol": 3.0, "HSE06+D3(BJ)": 3.0}}, "notes_on_the_results": {"doubts": ["In r²SCAN+rVV10 the saddle of the hop, other site 1 and other site 2 have partly filled or nearly touching levels, so the energy and moment there may depend on the cell and the k-mesh, and no polaron was sought.", "In rev-vdW-DF2 the spin differs between a site and its saddle. The barrier assumes that it changes freely, and a crossing of the two states elsewhere on the path could lie higher."]}, "run_times": ["r²SCAN+rVV10 scan of a sheet's lattice constant in the DFT code (3 atoms): 15 s on 8 vCPUs (AMD EPYC).", "r²SCAN+rVV10 relaxation of a clean slab (48 atoms): 91 s on 16 vCPUs (AMD EPYC).", "search for sites and paths on the learned potential PET-MAD-S v1.6.0 (49 atoms): 37 s on 8 vCPUs (Intel Xeon).", "r²SCAN+rVV10 single points that steer the search in the DFT code, 9 runs (49 atoms): 12 to 29 s each on one H100.", "search for sites and paths on the learned potential PET-OMat-S v1.0.0, corrected to the DFT points so far, 15 runs (49 atoms): 71 to 319 s each on 8 vCPUs (AMD EPYC, Intel Xeon).", "r²SCAN+rVV10 points that settle a minimum, and its search for lower states, in the DFT code, 3 runs (49 atoms): 33 to 51 s each on one H100.", "r²SCAN+rVV10 points that settle a saddle, and its search for lower states, in the DFT code, 6 runs (49 atoms): 41 to 130 s each on one H100.", "r²SCAN+rVV10 single point of a clean slab, with the search for lower states, in the DFT code (48 atoms): 91 s on 16 vCPUs (AMD EPYC).", "r²SCAN+rVV10 states of a free atom in the DFT code (1 atoms): 44 s on 8 vCPUs (AMD EPYC).", "r²SCAN+rVV10 single point of a clean slab, for its band edges, in the DFT code (48 atoms): 8 s on one H200.", "rev-vdW-DF2 scan of a sheet's lattice constant in the DFT code (3 atoms): 20 s on 8 vCPUs (AMD EPYC).", "rev-vdW-DF2 relaxation of a clean slab, 2 runs (48 atoms): 13 to 60 s each on 16 vCPUs (AMD EPYC).", "rev-vdW-DF2 single point of a clean slab, with the search for lower states, in the DFT code (48 atoms): 45 s on 16 vCPUs (AMD EPYC).", "rev-vdW-DF2 states of a free atom in the DFT code (1 atoms): 22 s on 8 vCPUs (AMD EPYC).", "rev-vdW-DF2 points that settle a minimum, and its search for lower states, in the DFT code, 4 runs (49 atoms): 38 to 69 s each on one H100.", "rev-vdW-DF2 points that settle a saddle, and its search for lower states, in the DFT code, 4 runs (49 atoms): 29 to 55 s each on one H100.", "rev-vdW-DF2 single points that steer the search in the DFT code, 3 runs (49 atoms): 10 to 14 s each on one H100.", "PBEsol scan of a sheet's lattice constant in the DFT code (3 atoms): 11 s on 8 vCPUs (AMD EPYC).", "PBEsol relaxation of a clean slab, 2 runs (48 atoms): 12 to 39 s each on 16 vCPUs (AMD EPYC).", "PBEsol single point of a clean slab, with the search for lower states, in the DFT code (48 atoms): 30 s on 16 vCPUs (AMD EPYC).", "PBEsol states of a free atom in the DFT code (1 atoms): 13 s on 8 vCPUs (AMD EPYC).", "PBEsol points that settle a minimum, and its search for lower states, in the DFT code, 4 runs (49 atoms): 30 to 64 s each on one H100.", "PBEsol points that settle a saddle, and its search for lower states, in the DFT code, 7 runs (49 atoms): 29 to 80 s each on one H100.", "PBEsol single points that steer the search in the DFT code, 3 runs (49 atoms): 10 to 13 s each on one H100.", "HSE06+D3(BJ) single point of a clean slab, with the search for lower states, in the DFT code (48 atoms): 27 s on one H200.", "HSE06+D3(BJ) states of a free atom in the DFT code (1 atoms): 27 s on 8 vCPUs (AMD EPYC).", "HSE06+D3(BJ) single point of a clean slab, for its band edges, in the DFT code (48 atoms): 14 s on one H200.", "HSE06+D3(BJ) single points, with the search for lower states, in the DFT code (49 atoms): 46 s on one H100."]}